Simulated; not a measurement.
{"formula": "Y2H2TeSe", "space_group": "P-3m1", "property": "Bader charges", "method": {"name": "r²SCAN, with Bader's analysis of the density", "program": "our DFT code", "known_error": "In our tests on over 100 crystals, our DFT code's and VASP's mean charges of an element differed by 0.01 e in the median, and by about 0.3 e at most, in perchlorates, where our DFT code's match a calculation with all the electrons."}, "notes": ["A Bader charge is not an oxidation state: in a salt it's usually smaller, and in an alloy it also counts how the atoms share the space.", "Our own script averages the atoms' charges, and gives any maximum of the density on a bond between two like atoms of a non-metal or metalloid to those atoms.", "The values leave out spin–orbit coupling.", "The remaining notes are on the crystal's structure and ground state.", "The gap in r²SCAN is typically 20 to 30% too narrow, by our tests.", "With spin–orbit coupling a gap in r²SCAN is usually too narrow, so it needn't be nearer the real one than the gap without."], "values": {"mean_charges_e": {"Y": 1.91, "H": -0.66, "Te": -1.17, "Se": -1.32}, "mean_basin_volumes_Å3": {"Y": 14.6, "H": 8.2, "Te": 34.4, "Se": 29.2}}, "structure": {"cell": {"a": 3.919, "c": 8.211}, "sites": [["Y", "2d", "1/3", "2/3", 0.265], ["H", "2d", "1/3", "2/3", 0.7414], ["Te", "1a", 0, 0, 0], ["Se", "1b", 0, 0, 0.5]], "relaxed_in": "r²SCAN", "starting_structure": "a calculated one from the Alexandria database"}, "ground_state": {"method": "r²SCAN", "program": "our DFT code", "energy_above_hull_meV_per_atom": 39, "magnetic_order": "none"}, "run_times": {"this_property": ["Our DFT code, r²SCAN single point with Bader charges (6 atoms, 450 k-points): 11 s on 4 vCPUs (Intel Xeon)."]}}